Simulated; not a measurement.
{"fragment": "chd", "formula": "C6H8", "covered_by": "CH2CHCH2*, 3 in the cell, or 3.0 a nm²", "abbreviations": {"chd": "1,3-cyclohexadiene, C6H8"}, "face": "Rh(111)", "about": "Part of a network of reactions for the thermal atomic layer deposition of Rh on itself. The slab was cut from the crystal at rev-vdW-DF2's lattice (a = 3.811 Å), and is 6.6 Å thick, with its lowest 50% of atoms held. In rev-vdW-DF2's tests of this slab with Cl, CO and an adatom, a finer k-mesh than the energies' moved an energy of adsorption by up to 0.01 eV (0.6%), a wider cell (where the site was the same) by 0.04 eV (2.1%), and more held layers by 0.06 eV (3.0%), where the percentages are of those energies' mean size. The clean slab has no moment in rev-vdW-DF2, but r²SCAN+rVV10 has a magnetic state that is 3 meV an atom lower, which isn't used.", "method": "Plane-wave PAW DFT in our DFT code. rev-vdW-DF2 made the structures and vibrations, from starts that learned potentials proposed, and r²SCAN+rVV10, optB88-vdW and RPBE are single points on those structures. optB88-vdW is close kin to rev-vdW-DF2, so their agreement shows little. RPBE has no dispersion, so it binds large fragments too weakly, to the slab and to each other. A star marks what is adsorbed. Energies are electronic, with no zero-point energy unless they say so. PET-MAD ran with D3 dispersion. The slab is Rh64, with its lowest 32 atoms held, in a cell of 1.01 nm² by 25 Å, with a dipole correction. Its k-mesh is 2×2 shifted for structures and 3×3 shifted for energies, which are extrapolated from a Gaussian smearing of 0.2 eV. Each energy had a search for lower electronic states. rev-vdW-DF2's also tested for a magnet, and the other methods have spin only where it found one. In a bond or a structure the slab's atoms are marked (s) and the layer's (l), and z is from the slab's highest atom under the layer alone. Atoms count as bonded within 1.22 times the sum of their covalent radii plus 0.1 Å, and hollows of different stacking aren't told apart. Wavenumbers are with the slab held still, so by the reduced mass the stretch of a bond to one of its atoms is too low, by up to about half where that atom is much the lighter. The layer is held still too, so the stretch of a heavy atom's bond to one of its light atoms can be several times too low. The layer's copies are spectators, and whatever the equation names is added to them. Every structure has that same count, which stay whole on the slab but are arranged anew, and its energy is taken against the layer alone, as its own search arranged it, which needn't be the lowest way. What is added can squeeze the spectators into the rest of a small cell, which can cost more than on a wide face at this coverage. Only a metal atom that is added, bare or in a complex, may bond to spectators, and not if one of its ligands is their like. Any other bond to one counts as another species, and so as another step. Whether such a layer would form, or last at a process's temperature, isn't tested here.", "the_layer_alone_in_rev-vdW-DF2": {"copies_by_their_bonds": {"C to 1 Rh (×3)": 3}}, "known_errors": ["Against 9 binding energies of H, O and small molecules on Ru, Rh and Ir, derived from measurements, the mean absolute error was 0.33 eV (29% of the mean size) in rev-vdW-DF2, 0.49 (43%) in r²SCAN+rVV10, 0.33 (29%) in optB88-vdW and 0.29 (25%) in RPBE. In rev-vdW-DF2, all of them were too strong. RPBE's error is mostly that of NH₃ and two alkanes, which it binds too weakly or not at all. In rev-vdW-DF2, 7 differences between them of over 0.2 eV (0.61 on average) were 25% off, and 100% had the right sign. So rev-vdW-DF2 missed our pass mark (0.2 eV and 25%, with differences under 50% off and 85% right in sign). Trends between faces are barely tested. No measured case had a halogen, a precursor or a large ligand, or was on Mo or a compound.", "That check is of clean faces. Among spectators only two values were checked, water's binding among O on Ru and CO's barrier to burning among O on Rh (with 0.44 of a layer, against the measured 0.5), and the mean absolute error was 0.18 eV (20% of the mean size) in rev-vdW-DF2, 0.33 (37%) in r²SCAN+rVV10, 0.18 (21%) in optB88-vdW and 0.27 (30%) in RPBE. These are too few for a pass.", "A lower arrangement may exist. A fragment that is no step's reactant has seldom had such a start.", "Of 161 random states and tops on covered faces, a search twice as long from another seed found one lower by over 0.1 eV for 29 (18%), by 1.12 eV at most, and only a higher one for 25. It found one for 1 of the 2 that had none.", "In 14 random cases with no spin in the narrower cells, VASP's r²SCAN+rVV10 gave the saddles' heights over their two ends within 0.008 eV of this program's on average (1.0% of their mean size), and 0.04 eV at worst."], "search": "The learned potential PET-MAD relaxed 72 starts, and then 32 changes to the lowest. Some were set aside, as it broke up (1 start). Another learned potential relaxed the lowest again. DFT relaxed 5 of the proposed structures.", "reaction": "chd(g) → chd*", "its_energy_eV": {"covered": {"rev-vdW-DF2": -1.28, "r²SCAN+rVV10": -1.69, "optB88-vdW": -1.11, "RPBE": 1.37, "range": "3.06 eV, 225% of their mean size (0.58 eV without RPBE)", "signs": "differ, but only by RPBE's"}, "clean": {"rev-vdW-DF2": -2.4, "r²SCAN+rVV10": -2.81, "optB88-vdW": -2.3, "RPBE": -0.7}}, "rise_from_the_clean_face_eV": {"rev-vdW-DF2": 1.12, "r²SCAN+rVV10": 1.12, "optB88-vdW": 1.19, "RPBE": 2.07, "range": "0.95 eV, 69% of their mean size (0.07 eV without RPBE)", "signs": "agree"}, "in_rev-vdW-DF2": {"bonded": "C to 1 Rh (×4)", "bonded_on_the_clean_face": "C to 1 Rh (×4)", "bonds_to_the_slab_Å": {"C1–Rh(s)": [2.3], "C3–Rh(s)": [2.1], "C5–Rh(s)": [2.13], "C13–Rh(s)": [2.15]}, "own_bonds_Å": {"C1–C3": 1.45, "C3–C5": 1.49, "C5–C7": 1.53, "C7–C10": 1.52, "C1–C13": 1.43, "C10–C13": 1.51}, "bader_charge_e": -0.25, "bader_charges_e": {"C1": -0.1, "C3": -0.08, "C5": -0.08, "C7": 0.05, "C10": 0.04, "C13": -0.07}, "work_function_eV": {"the_layer_alone": 4.13, "with_it": 3.9}, "wavenumbers_cm-1": "131 139 182 216 244 303 385 417 509 532 578 722 771 796 825 849 888 904 928 978 1006 1059 1079 1130 1146 1193 1245 1288 1308 1324 1361 1381 1411 1422 2680 2853 2911 2956 2959 2981 2987 3061", "to_the_nearest_spectators_Å": ["H6–H(l) 1.86", "H4–H(l) 2.03", "H12–H(l) 2.06"], "structure_Å": "C1 0.00 0.00 1.91; H2 -1.02 0.38 2.07; C3 0.19 -1.44 1.85; H4 -0.56 -2.05 2.37; C5 1.61 -1.87 1.93; H6 1.66 -2.95 2.15; C7 2.41 -1.08 2.97; H8 3.45 -1.44 3.05; H9 1.94 -1.27 3.95; C10 2.40 0.42 2.70; H11 2.62 0.98 3.63; H12 3.23 0.67 1.99; C13 1.09 0.90 2.11; H14 0.80 1.92 2.40; Rh(s) 1.00 0.74 -0.03; Rh(s) -0.32 -1.66 -0.18; Rh(s) 2.35 -1.66 -0.06; H(l) 3.36 -3.51 2.65; H(l) -1.76 -3.69 2.34; H(l) 5.20 1.07 2.40"}, "run_times": ["a search for a fragment's layers with the learned potential PET-MAD (136 atoms): 3,012 s on 16 vCPUs (AMD EPYC).", "anneals by molecular dynamics, and relaxations with a learned potential, and not DFT (88 atoms): 107 s on one shared H100.", "relaxations with a learned potential, and not DFT, 2 runs (88 to 102 atoms): 1 to 2 s each on one shared H100.", "rev-vdW-DF2 relaxation of a slab in our DFT code, 10 runs (88 to 102 atoms): 83 to 406 s each on 16 vCPUs (AMD EPYC, Intel Xeon).", "rev-vdW-DF2 single point on a slab in our DFT code, with a search for lower electronic states, 3 runs (88 to 102 atoms): 38 to 324 s each on 16 vCPUs (AMD EPYC).", "a search for a fragment's poses with the learned potential PET-MAD (78 atoms): 771 s on 16 vCPUs (AMD EPYC).", "a search for a fragment's poses among spectators with the learned potential PET-MAD (102 atoms): 290 s on 16 vCPUs (AMD EPYC).", "r²SCAN+rVV10 single point on a slab in our DFT code, with a search for lower electronic states, 2 runs (88 to 102 atoms): 129 to 242 s each on 16 vCPUs (AMD EPYC, Intel Xeon).", "optB88-vdW single point on a slab in our DFT code, with a search for lower electronic states, 2 runs (88 to 102 atoms): 55 to 180 s each on 16 vCPUs (AMD EPYC, Intel Xeon).", "RPBE single point on a slab in our DFT code, with a search for lower electronic states, 2 runs (88 to 102 atoms): 44 to 109 s each on 16 vCPUs (AMD EPYC, Intel Xeon).", "rev-vdW-DF2 force constants of an adsorbate by finite differences in our DFT code, 3 runs (102 atoms): 575 to 1,304 s each on 16 vCPUs (AMD EPYC, Intel Xeon)."]}